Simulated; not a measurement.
{"formula": "Ba2NiNbO6", "space_group": "Fm-3m", "property": "relaxed structure and formation energy", "method": {"name": "r²SCAN+U (U = 2.4 eV on Ni)", "program": "dft", "known_error": "On oxides and halides with a U in our tests, it missed measured formation enthalpies by 0.03 eV per atom and volumes by 1% on average. Its competing phases and elements may have used any of our builds. Put on one zero, their energies agreed within 0.13 meV per atom in nine of ten, but about one magnetic run in fifty ended in another state."}, "notes": ["A learned potential took the relaxation's first steps, and DFT finished it. No distortion of lower symmetry was looked for, except any that an order of spins or orbitals brings, so the crystal may be unstable against one.", "The hull is built from a list of measured and predicted phases of these elements, in the same method. Most of those were relaxed by a learned potential and then loosely by DFT, which in a few left the potential's cell as it was.", "The energies of the metals with a U, and of O₂, F₂ and Cl₂, each have a shift that is fitted to measured formation enthalpies.", "The states at the Fermi level are averaged over about 0.1 eV.", "The formation energy is relative to bcc Ba, Ni's fitted energy, bcc Nb and O₂'s fitted energy.", "Our list of phases has no other structure of this formula, so none was compared.", "r²SCAN+U can choose the wrong magnetic order, or give one to a crystal that really has none."], "caution": "Some of these results are doubtful; see the notes after them.", "structure": {"cell": {"a": 8.056}, "sites": [["Ba", "8c", 0.25, 0.25, 0.25], ["Ni", "4a", 0, 0, 0], ["Nb", "4b", 0.5, 0.5, 0.5], ["O", "24e", 0.2527, 0, 0]], "relaxed_in": "r²SCAN+U (U = 2.4 eV on Ni)", "before_relaxation": {"source": "a calculated one from the Alexandria database", "space_group": "Fm-3m", "cell": {"a": 8.215}, "sites": [["Ba", "8c", 0.25, 0.25, 0.25], ["Ni", "4a", 0, 0, 0], ["Nb", "4b", 0.5, 0.5, 0.5], ["O", "24e", 0.2541, 0, 0]]}}, "values": {"formation_energy_eV_per_atom": -2.691, "energy_above_hull_meV_per_atom": 66, "band_gap_eV": 0.0, "states_at_fermi_level_per_eV_per_atom": 0.15, "unenhanced_sommerfeld_coefficient_mJ_per_K2_per_mol_of_atoms": 0.36, "density_g_per_cm3": 6.63, "volume_Å3_per_atom": 13.07, "magnetic_order": "ferromagnetic", "kind_of_order_is_decided_in_this_method": false, "net_moment_μB_per_formula_unit": 1.0, "dimensions_of_bonding": 3, "is_polar": false, "nearest_neighbours_Å": {"Nb–O": 1.99, "Ni–O": 2.04, "Ba–O": 2.85}, "neighbours": {"Ba": "12 O at 2.85 Å [BaO₁₂ cuboctahedron]", "Ni": "6 O at 2.04 Å [NiO₆ octahedron]", "Nb": "6 O at 1.99 Å [NbO₆ octahedron]", "O": "1 Nb at 1.99 Å, 1 Ni at 2.04 Å (Nb–O–Ni 180°) and 4 Ba at 2.85 Å"}, "shortest_distances_of_other_pairs_Å": {"Ba–Ni": 3.49, "Ba–Nb": 3.49}, "lowest_mixture_of_other_formulas": [{"formula": "Ba3NiNb2O9", "space_group": "P-3m1", "share_of_atoms": 0.75, "formation_energy_eV_per_atom": -3.052, "structure_is_from": "the Materials Project"}, {"formula": "BaNiO3", "space_group": "P6_3/mmc", "share_of_atoms": 0.25, "formation_energy_eV_per_atom": -1.875, "structure_is_from": "the Materials Project"}], "energy_above_that_mixture_meV_per_atom": 66}, "notes_on_the_results": {"notes": ["Through its 12 O, Ba shares faces with 6 Ba, 4 Ni and 4 Nb, and corners with 12 Ba. Through its 6 O, Ni shares faces with 8 Ba, and corners with 6 Nb. Through its 6 O, Nb shares faces with 8 Ba, and corners with 6 Ni.", "The magnetic order is undecided, since the lowest states are too close to rank with confidence.", "Occupations of the d shells' natural orbitals, out of 1 for each spin, with U = 2.4 eV on Ni: Ni, majority 1.00 × 3, 0.89 × 2 and minority 1.00 × 3, 0.20 × 2.", "The electrons with a U may settle in several states, and this is the lowest that a search found in this cell.", "Its electrons could fill whole bands, but these overlap the next by at least 0.85 eV.", "The crystal comes out as a metal with its U, which suits insulators: a U favours moments, and an order of charges or orbitals that would open a gap can be missed."]}, "run_times": {"relaxation_and_ground_state": ["The learned potential PET-OMat, first guess at the structure, which DFT may not use (10 atoms): 13 s on 4 vCPUs (AMD EPYC).", "r²SCAN+U single point, 16 runs: from 6 s (10 atoms, 5×5×5 k-mesh, light settings) to 28 s (20 atoms, 108 k-points, spin-polarised, light settings) on 4 vCPUs (AMD EPYC), summing to 3.4 min.", "r²SCAN+U single point, 2 runs (spin-polarised): 20 s (40 atoms, 64 k-points, light settings) and 22 s (20 atoms, 432 k-points) on 16 vCPUs (AMD EPYC).", "r²SCAN+U search for the lowest filling of the orbitals, 2 runs (10 atoms, spin-polarised, light settings): 6 s (3×3×3 k-mesh) and 9 s (16 k-points) on 4 vCPUs (AMD EPYC).", "r²SCAN+U relaxation (10 atoms, 7×7×7 k-mesh, spin-polarised, 6 steps): 13 s on 16 vCPUs (AMD EPYC).", "r²SCAN+U single point with band energies (10 atoms, 864 k-points, bands at 72 k-points, spin-polarised): 12 s on 16 vCPUs (AMD EPYC).", "r²SCAN+U single point with band energies (10 atoms, 864 k-points, bands at 2 k-points, spin-polarised): 23 s on 4 vCPUs (AMD EPYC).", "Together these used 35 vCPU-minutes."]}}